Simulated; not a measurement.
{"formula": "Y4RuZn", "space_group": "C2/c", "property": "orbital make-up of the electronic states", "method": {"name": "r²SCAN, with Löwdin's projections of the states", "program": "our DFT code", "known_error": "In our tests on 61 crystals, our DFT code and VASP agreed within 0.05 eV on a centre and 1 point on a share nine times in ten, but another choice of orbitals often changes a share by 10 to 60% of itself, and typically moves a centre by 0.1 eV, or by 0.3 for an early metal's d and 0.7 for a metal's p."}, "notes": ["Our DFT code projects the states on free atoms' orbitals, made orthogonal by Löwdin's method, and our own script averages over energy, so counts and shares are approximate.", "A shell's centre is the mean energy of the middle 80% of its filled states, over all its element's atoms, and its marks are the means around their 10% and 90% points. Its count includes its share of the bonds, so a formally empty shell has one too.", "In our tests against measurement (in arXiv:1505.05245 and arXiv:2007.11150), r²SCAN put the d states of Zn and Cd 1.6 to 3.2 eV too high.", "Energies are from the Fermi level, and states are counted down to −12 eV, or −17 for Y 4d and Zn 3d. A shell may have gaps between its marks, so its centre is a mean and needn't be a level. Weight in a distant band can pull a mark far out, and the centre too.", "Densities of states are of both spins, and are converged to about 5%, except beside narrow peaks and in dips. Those at the Fermi level are averaged over about 0.1 eV, so beside a steep edge they take in its tail.", "The rest of the states lies in shells that aren't named, such as most elements' outer s, or in no orbital, as between the atoms. Most metals' empty p shells aren't projected on, so their neighbours' counts and shares take in part of that weight.", "The d shell of Y is wide enough to take in part of the neighbours' states, so its weight in the filled states and at the Fermi level can be too high."], "caution": "The crystal's structure or ground state is in some doubt; see the notes after the results.", "structure": {"cell": {"a": 8.382, "b": 12.359, "c": 6.287, "beta": 104.43}, "sites": [["Y", "8f", 0.1041, 0.1697, 0.0351], ["Y", "8f", 0.2042, 0.419, 0.4191], ["Ru", "4e", 0, 0.0027, 0.25], ["Zn", "4e", 0, 0.6303, 0.25]], "relaxed_in": "r²SCAN", "starting_structure": "a calculated one from the Alexandria database"}, "values": {"filled_shells": {"Y 4d": {"electrons_per_atom": 2.1, "centre_eV": -1.54, "lower_mark_eV": -3.3, "upper_mark_eV": -0.2}, "Ru 4d": {"electrons_per_atom": 7.5, "centre_eV": -2.28, "lower_mark_eV": -3.0, "upper_mark_eV": -1.3}, "Zn 3d": {"electrons_per_atom": 9.9, "centre_eV": -7.18, "lower_mark_eV": -7.2, "upper_mark_eV": -7.1}}, "states_at_the_fermi_level_per_eV_per_atom": 0.81, "mean_states_per_eV_per_atom_in_ranges_from_the_fermi_level": {"−1.5 to 0 eV": 0.76, "−0.3 to 0 eV": 0.8, "0 to 0.3 eV": 1.0, "0 to 1.5 eV": 0.98}, "shares_at_the_fermi_level_percent": {"Y 4d": 73, "Ru 4d": 7, "the rest": 20}, "states_at_the_fermi_level_per_eV_per_atom_of_its_element": {"Y 4d": 0.89, "Ru 4d": 0.33, "Zn 3d": 0.012}}, "ground_state": {"method": "r²SCAN", "program": "our DFT code", "energy_above_hull_meV_per_atom": 38, "magnetic_order": "ferromagnetic", "kind_of_order_is_decided_in_this_method": false}, "notes_on_the_results": {"notes": ["Within 1.5 eV of the Fermi level the density of states, per eV and atom and averaged over about 0.1 eV, is highest (1.13) at the upper end of that range. Within 1.5 eV of the Fermi level it is lowest (0.66) at −0.60 eV.", "The remaining notes are on the crystal's structure and ground state.", "The magnetic order is undecided, since a rougher run with opposed spins, which are slight within the atomic spheres, ended near or below parallel spins and wasn't followed up. DFT often gives a metal weak moments that the real one lacks, so this one's may not be real."]}, "run_times": {"this_property": ["Our DFT code, r²SCAN single point with density of states (12 atoms, 6×6×6 k-mesh, 1,100-point k-mesh for the density of states, spin-polarised): 1.7 min on 16 vCPUs (AMD EPYC)."]}}